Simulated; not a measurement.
{"property": "core-level binding energies and their shifts (XPS)", "surface": "dried amorphous SiO₂, with strained, exposed Si and 1.4 free OH per nm²", "species": "acetone (acetone), adsorbed whole. Its O is bonded to 1 Si of the surface.", "structure_from": "r²SCAN+rVV10 in our DFT code relaxed it, after a search with a learned potential. It's the lowest structure found in which the adsorbate stays whole, but the search also met a lower product of a reaction.", "series": ["Core levels after adsorption of aldehydes and ketones on dried amorphous SiO₂, with strained, exposed Si and 1.4 free OH per nm², changing the groups on the carbonyl", "Core levels after adsorption of acetone on amorphous SiO₂, changing how the surface is ended"], "slab": "The slab was cut from a glass that the learned potential PET-MAD-S 1.6 quenched from the melt, and that r²SCAN+rVV10 relaxed to zero stress. Its lower part is held, and the cut bonds there are capped with H or OH. That potential chose which silanols to condense, and annealed the top, and r²SCAN+rVV10 then chose among several forms. Here its cell has 59 O, 29 Si, 14 H and 3 C in all, on 1.45 nm², which makes 0.69 of the added species per nm². This is one patch of 1.5 nm² of one glass, whose sites differ from each other and from other patches'. It has strained small rings, and hollows about 5 Å deep. Its two silanols are a vicinal pair, with no hydrogen bond. One top Si is strongly flattened, and may be unusually reactive. The clean face is metastable, as a rearranged form of a slab of 95 atoms lies about 2.4 eV lower in r²SCAN+rVV10.", "definition": "A binding energy is the energy that takes one electron out of that atom's core shell, with the other electrons relaxed and the nuclei held, as in the main line of an X-ray photoelectron spectrum (XPS). It counts from the clean face's vacuum level, with the substrate's own lines held where they are on the clean face, as spectra are aligned in practice. A measured spectrum counts from the sample's Fermi level, and so lies several eV lower, so it's the distances between the lines here, the substrate's included, that compare with one. A shift is this line less the other, so that a positive one is a higher binding energy. Its initial-state part is the change in the depth of the shell's Kohn–Sham level without a hole, and its final-state part is the rest, which is negative where the hole is better screened. Satellites, multiplets and vibrations are left out.", "method": "Plane-wave PAW DFT in VASP 6.6.1, in r²SCAN, HSE06 and PBEsol, all on that one structure, with a cutoff of 450 eV, real-space projectors, Gaussian smearing of 0.05 eV, the Γ point, and the Coulomb kernel cut off across the vacuum. The PAW files are O, Si_GW, H and C. Each energy is the difference of two self-consistent total energies, with and without the hole (ΔSCF). The hole is spherical and has no spin, and the rest of the core is frozen. The runs have no spin. The electron leaves the slab. Our own classical correction turns the thin slab, with a hole in every cell, into a thick solid with one hole. It treats the hole as a charge in a layered dielectric (after Komsa and Pasquarello, Phys. Rev. Lett. 110, 095505, 2013), whose permittivity is the slab's own answer to a field in r²SCAN. With a hole the bands' fillings are held, with few or no empty bands, so VASP's warnings of too few bands and of their order are expected. The energy is minimised until a step gains under 3 meV, or for at most 16 steps (twice, if those still gain over 30), in PBEsol from the ground state's orbitals, and then in each other functional from the last one's. That aims at the state which grows out of the ground state, though where the hole pulls an empty level down, electrons can drift into it. Charges are Bader's, from critic2, and count the hole's own. They're only a rough guide to a shift, since a hole makes its atom's basin swell, and the border between two atoms of one element moves easily. So a species' gain of Bader electrons overstates what the hole draws from the slab, most of all where its atom is bonded to the surface. A bond here is a distance within about 0.4 Å of the sum of two covalent radii.", "scale": "The calculation gives only differences, so each functional is made to match one measured line of each element, which no shift depends on: O 1s at 539.9 eV in H2O gas (as given by Ozaki et al., 2016); C 1s at 290.84 eV in CH4 gas (as given by Wang and Chong, 2025); Si 2p3/2 at 107.1 eV in SiH4 gas (our estimate from the 107.3 eV that Ozaki et al., 2016 give for Si 2p, which we take for the doublet's centre).", "known_errors": "Our lab check was on OH, water and small molecules on oxides, half of them on TiO₂. r²SCAN missed 14 measured shifts between two lines of one element in one sample by 0.30 eV on average, or 11% of their mean size (HSE06 by 0.31 eV and PBEsol by 0.29 eV), and by 1.1 at most, and had the right sign in 14 of the 14 of 0.2 eV or more. It missed 4 distances between lines of unlike elements by 0.34 eV on average, or 0.16% (HSE06 by 0.26 eV and PBEsol by 0.53 eV), and by 0.5 at most. That met our own marks. It had no case like this one, with such a species on this sort of substrate, so these values' errors may be larger. On the molecules by which we chose the PAW files, r²SCAN's shifts differed on average from those of all-electron PySCF, whose whole core relaxes, by 0.03 eV for O (2%; 8 molecules; 0.05 eV in the final-state part alone), 0.05 eV for C (1%; 10 molecules; 0.03 eV in the final-state part alone) and 0.18 eV for Si (7%; 6 molecules; 0.11 eV in the final-state part alone). In tests on a few insulators and semiconductors, a line moved by 0.03 eV on average and 0.16 at most with the holes twice as far apart, at the same coverage (21 holes, in PBEsol); by 0.03 eV on average and 0.10 at most with a thicker slab (9 holes, in PBEsol); by 0.01 eV on average and 0.08 at most with a finer k-mesh (15 holes, in PBEsol); by 0.03 eV on average and 0.13 at most with a cutoff of 600 eV and exact projectors (9 holes, in r²SCAN). Between our thin slabs of one compound, the distance of the substrate's own lines from each other varies by up to about 0.4 eV (0.7 in SrTiO₃). No shift of a surface species from a free molecule was checked against measurements, and such a one also has the error of the face's vacuum level. The lines are for this coverage, and include the field of the species in the other cells. In three PBEsol tests outside metals, a quarter of the coverage moved a line by 0.14 to 0.37 eV, or 14 to 27% of the species' change to the vacuum level. A line also depends on its structure: bonds 0.02 Å shorter moved one molecule's Hf 4f by 0.22 eV.", "substrate": {"about": "Its own lines are of a hole on one atom near the clean slab's middle, which is only 5 Å under its outermost atoms, moved by their initial-state shifts to the mean of that element's atoms there.", "binding_energy_eV": {"Si 2p3/2": {"r²SCAN": 108.81, "HSE06": 108.85, "PBEsol": 108.57}, "O 1s": {"r²SCAN": 538.17, "HSE06": 538.16, "PBEsol": 538.18}}, "standard_deviation_of_those_atoms'_levels_in_r²SCAN_eV": {"Si": 0.18, "O": 0.16}, "electronic_permittivity_in_the_slab's_middle_in_r²SCAN": 2.3, "change_of_the_vacuum_level_from_the_clean_face's_in_r²SCAN_eV": -1.29}, "lines": [{"line": "O 1s", "atom": "O1", "which_is": "O in acetone, bonded to C, and to Si of the surface", "atoms_like_it_with_itself": 1, "bond_lengths_ang": {"C": [1.25], "surface Si": [1.82]}, "height_over_the_clean_face's_outermost_heavy_atom_ang": 0.2, "doubt": "Its energy was slow to settle, probably as electrons drifted into a level that the hole pulls down. So every functional's value may include some or all of that transfer, and a measured line may be split, or lie higher. ", "binding_energy_eV": {"r²SCAN": 540.33, "HSE06": 540.38, "PBEsol": 540.31}, "shifts": [{"from": "the substrate's own line", "eV": {"r²SCAN": 2.16, "HSE06": 2.22, "PBEsol": 2.14}, "initial-state_part_in_r²SCAN_eV": 2.36, "final-state_part_in_r²SCAN_eV": -0.2}, {"from": "free acetone's O bonded to C", "eV": {"r²SCAN": 2.55, "HSE06": 2.59, "PBEsol": 2.43}, "initial-state_part_in_r²SCAN_eV": 3.6, "final-state_part_in_r²SCAN_eV": -1.05}], "in_r²SCAN": {"bader_charge_without_and_with_the_hole_e": [-1.28, -0.76], "species'_gain_of_bader_electrons_with_the_hole": 0.16, "correction_for_the_hole's_images_already_included_eV": 2.37}}, {"line": "C 1s", "atom": "C2", "which_is": "C in acetone, bonded to O and 2 C", "atoms_like_it_with_itself": 1, "bond_lengths_ang": {"O": [1.25], "C": [1.47, 1.48]}, "height_over_the_clean_face's_outermost_heavy_atom_ang": 0.9, "rerun": "So r²SCAN and HSE06 were run again from r²SCAN's own ground state, which stops sooner, with less of that transfer, and those are the values here. Where a transfer is real, the first value may be the better one. PBEsol's correction for the images takes the new dipole too. At first r²SCAN gave 294.62 eV.", "doubt": "Its energy was slow to settle, probably as electrons drifted into a level that the hole pulls down. So every functional's value may include some or all of that transfer, and a measured line may be split, or lie higher. ", "binding_energy_eV": {"r²SCAN": 294.81, "HSE06": 295.37, "PBEsol": 294.52}, "shifts": [{"from": "free acetone's C bonded to O and 2 C", "eV": {"r²SCAN": 1.11, "HSE06": 1.53, "PBEsol": 0.82}, "initial-state_part_in_r²SCAN_eV": 2.99, "final-state_part_in_r²SCAN_eV": -1.88}], "in_r²SCAN": {"bader_charge_without_and_with_the_hole_e": [0.82, -0.17], "species'_gain_of_bader_electrons_with_the_hole": 0.52, "correction_for_the_hole's_images_already_included_eV": 2.26}}, {"line": "C 1s", "atom": "C3", "which_is": "C in acetone, bonded to 3 H and C", "atoms_like_it_with_itself": 1, "bond_lengths_ang": {"H": [1.09, 1.09, 1.1], "C": [1.47]}, "height_over_the_clean_face's_outermost_heavy_atom_ang": 0.5, "binding_energy_eV": {"r²SCAN": 291.81, "HSE06": 291.87, "PBEsol": 291.73}, "shifts": [{"from": "free acetone's C bonded to 3 H and C", "eV": {"r²SCAN": 0.69, "HSE06": 0.71, "PBEsol": 0.6}, "initial-state_part_in_r²SCAN_eV": 1.55, "final-state_part_in_r²SCAN_eV": -0.86}], "in_r²SCAN": {"bader_charge_without_and_with_the_hole_e": [-0.02, -1.15], "species'_gain_of_bader_electrons_with_the_hole": 0.1, "correction_for_the_hole's_images_already_included_eV": 2.38}}, {"line": "C 1s", "atom": "C4", "which_is": "C in acetone, bonded to 3 H and C", "atoms_like_it_with_itself": 1, "bond_lengths_ang": {"H": [1.09, 1.09, 1.09], "C": [1.48]}, "height_over_the_clean_face's_outermost_heavy_atom_ang": 2.2, "doubt": "Its energy was slow to settle, probably as electrons drifted into a level that the hole pulls down. So every functional's value may include some or all of that transfer, and a measured line may be split, or lie higher. ", "binding_energy_eV": {"r²SCAN": 292.57, "HSE06": 292.66, "PBEsol": 292.47}, "shifts": [{"from": "free acetone's C bonded to 3 H and C", "eV": {"r²SCAN": 1.44, "HSE06": 1.49, "PBEsol": 1.33}, "initial-state_part_in_r²SCAN_eV": 2.09, "final-state_part_in_r²SCAN_eV": -0.65}], "in_r²SCAN": {"bader_charge_without_and_with_the_hole_e": [0.07, -1.1], "species'_gain_of_bader_electrons_with_the_hole": 0.12, "correction_for_the_hole's_images_already_included_eV": 2.53}}, {"line": "Si 2p3/2", "atom": "Si5", "which_is": "surface Si bonded to 4 O, and to O of the species", "atoms_like_it_with_itself": 1, "bond_lengths_ang": {"O": [1.69, 1.72, 1.74, 1.74], "species O": [1.82]}, "height_over_the_clean_face's_outermost_heavy_atom_ang": -1.5, "binding_energy_eV": {"r²SCAN": 109.49, "HSE06": 109.58, "PBEsol": 109.21}, "shifts": [{"from": "the substrate's own line", "eV": {"r²SCAN": 0.68, "HSE06": 0.73, "PBEsol": 0.64}, "initial-state_part_in_r²SCAN_eV": 0.91, "final-state_part_in_r²SCAN_eV": -0.23}], "in_r²SCAN": {"bader_charge_without_and_with_the_hole_e": [3.23, 3.35], "correction_for_the_hole's_images_already_included_eV": 2.19}}], "agreement_of_the_functionals": {"shifts_whose_sign_they_agree_on": 6, "shifts_whose_sign_they_disagree_on": 0, "their_mean_span": "0.22 eV, or 15% of the shifts' mean size"}, "clean_face's_top_atoms'_binding_energies_in_r²SCAN_eV": ["O bonded to H and Si, 0.3 Å deep: 538.64", "Si bonded to 4 O, 1.1 Å deep: 109.34", "O bonded to 2 Si, 1.6 Å deep: 537.91"], "structure": {"about": "In Å, with z along the outward normal. The atoms with lines are numbered, and the rest of the species and the slab's nearest atoms follow.", "cell_ang": [[12.048, 0.0, 0.0], [-0.184, 12.041, 0.0], [0.0, 0.0, 23.0]], "atoms": ["O1 0.00 0.00 0.00", "C2 0.09 -1.01 0.72", "C3 -0.47 -2.34 0.38", "C4 0.82 -0.86 2.00", "Si5 -0.72 0.21 -1.66", "H 0.35 -2.91 -0.07", "H -0.76 -2.87 1.29", "H -1.28 -2.29 -0.34", "H 0.09 -0.89 2.82", "H 1.37 0.07 2.04", "H 1.48 -1.72 2.15", "O 0.29 1.20 -2.59", "O -1.43 1.66 -1.08", "O 0.23 -1.16 -2.16", "O -2.24 -0.62 -1.55", "O 2.15 -4.52 -0.70", "O -2.04 0.69 -4.05", "Si -2.76 2.47 -1.44", "Si 0.36 1.93 -4.02", "Si -3.84 -0.23 -1.74", "Si 1.41 -1.62 -3.17", "O 2.37 -2.81 -2.56", "O -1.87 -1.94 -3.96", "O -2.53 -5.44 -0.49", "Si 1.45 -5.97 -1.12", "O -0.15 -6.22 -0.94", "Si 3.31 -3.76 -1.66", "O -3.96 1.32 -1.17", "Si -2.82 -0.70 -4.35"]}, "run_times": ["the ground state of a slab in VASP, in PBEsol and then r²SCAN and then HSE06, with its answer to a field (105 atoms): 795 s on 16 vCPUs (AMD EPYC).", "a core hole of a slab in VASP, in PBEsol and then r²SCAN and then HSE06, 5 runs (105 atoms): 421 to 1,005 s each on 16 vCPUs (AMD EPYC, Intel Xeon).", "a core hole of a slab in VASP, in r²SCAN and then HSE06 (105 atoms): 967 s on 16 vCPUs (Intel Xeon)."]}